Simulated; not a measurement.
{"formula": "LiCa2C3H", "space_group": "P4/mbm", "property": "point defect", "of": {"defect": "P on C's site", "site": ["C", "4g", 0.3624, 0.8624, 0]}, "method": {"name": "HSE06 supercell at one k-point, with the atoms held where r²SCAN left them after a search in PBEsol, and corrected for its size", "program": "VASP 6.6.1, with our DFT code for the band gap and the permittivities, our DFT code for the step to the valence-band top, and pydefect 0.10.1 for the correction", "known_error": "Twenty donors' levels were 0.13 eV from measured ones on average, but the eight deeper than 0.1 eV were 0.3 off and the worst 1.2. Any check of this hybrid's levels against measurement, here or in the notes, used r²SCAN's step from the supercell's highest filled level to the valence-band top. None was repeated with the hybrid's own step, which is used here. That step is calculated in our DFT code, and is taken to be the same in VASP."}, "notes": ["Only the nearest neighbours are listed, so longer bonds may be left out.", "The remaining notes are on the crystal's structure and ground state.", "The gap in r²SCAN is typically 20 to 30% too narrow, by our tests."], "structure": {"cell": {"a": 6.792, "c": 3.75}, "sites": [["Li", "2a", 0, 0, 0], ["Ca", "4h", 0.1815, 0.6815, 0.5], ["C", "2d", 0, 0.5, 0], ["C", "4g", 0.3624, 0.8624, 0], ["H", "2b", 0, 0, 0.5]], "relaxed_in": "r²SCAN", "starting_structure": "a measured one from the Crystallography Open Database"}, "values": {"host_band_gap_eV": 2.0, "stable_charges": [1, -1], "transition_levels": [{"charges": "+1/-1", "above_valence_band_eV": 0.78, "below_conduction_band_eV": 1.21}]}, "ground_state": {"method": "r²SCAN", "program": "our DFT code", "energy_above_hull_meV_per_atom": 0, "magnetic_order": "none"}, "notes_on_the_results": {"notes": ["Charges from +1 to −1 were calculated, in a supercell of 56 atoms whose images lie 9.6 Å apart. There, at one mean-value k-point, away from Γ, VASP relaxed 14 defect structures with PBEsol, and then, with r²SCAN, the best at each charge that the defect held. A relaxation stops, often at its first step in the second functional, once it is predicted to gain under 4 meV more in the first or 8 meV in the second, and that gain is counted. One that runs out of steps may have up to 50 meV left. The size correction (after Kumagai and Oba) uses a static permittivity of 13 to 45 by axis. Of two sites it is on the one that is lowest at a charge of +1, by 3.49 eV in PBEsol. Its other charges were started only there, and on another site its levels may differ.", "VASP then ran HSE06 on four of the defect's structures and on the perfect cell, with the atoms held. Those are the states that were stable in r²SCAN or might become so, and the hybrid hasn't tested any other charge. The valence-band top is the perfect cell's highest level, moved by HSE06's own step from its k-point to the true top, and the gap of 2.0 eV is HSE06's by our DFT code. The step from the perfect cell's highest filled level to the valence-band top is 0.66 eV, by two HSE06 runs in our DFT code on r²SCAN's structures: the perfect supercell at its one k-point, and the crystal's own cell on a k-mesh. Having only one k-point shifts that level, usually downwards through the exact exchange, and counting the step from it cancels that error.", "As the Fermi level rises through the gap, the defect's charge goes from +1 to −1. (+1/−1) lies 0.78 eV above the valence-band top and 1.21 eV below the conduction-band bottom. It takes more than one electron at once (negative U), and there the charge 0 lies 0.57 eV higher.", "Counting from the valence-band top, the study from r²SCAN's energies, in the same gap, has (+1/−1) at 0.79 eV.", "At a charge of +1, it has 1 C at 1.68 Å, where C had 1 C at 1.32 Å. At a charge of −1, it has 2 Li at 2.52 to 2.57 Å, 6 Ca at 2.67 to 2.86 Å and 1 C at 2.93 Å, where C had 1 C at 1.32 Å, 6 Ca at 2.56 to 2.88 Å and 2 Li at 2.63 Å, and one C atom has moved 1.6 Å away from the defect's site."]}, "run_times": {"this_property": ["Our DFT code, r²SCAN single point (14 atoms, 48 k-points): 9 s on 4 vCPUs (Intel Xeon).", "Our DFT code, HSE06 single point with band energies (14 atoms, 54 k-points, bands at 4 k-points): 40 s on 16 vCPUs (Intel Xeon).", "Our DFT code, r²SCAN single point with band energies (14 atoms, 108 k-points, bands at 4 k-points): 13 s on 4 vCPUs (Intel Xeon).", "Our DFT code, r²SCAN DFPT Γ-point phonons, permittivity and Born charges with their ground state (14 atoms, 80 k-points, further k-points of its own for the field's response): 19 s on 16 vCPUs (AMD EPYC).", "Our DFT code, r²SCAN DFPT Γ-point phonons with their ground state (14 atoms, 350 k-points): 35 s on 16 vCPUs (AMD EPYC).", "pydefect, finite-size charge corrections, 29 runs: 2 to 3 s each on 4 vCPUs, summing to 70 s.", "Our DFT code, HSE06 single point of the perfect supercell for the step to the valence-band top (56 atoms, 1 k-point): 17 s on 16 vCPUs (Intel Xeon).", "Our DFT code, HSE06 single point with band edges for the step to the valence-band top (14 atoms, 112 k-points): 28 s on 16 vCPUs (Intel Xeon).", "Its runs, timed or not, include those on the perfect crystal, and the semilocal search for the defect's structures."]}}